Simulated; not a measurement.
{"formula": "TeO2", "space_group": "Pbca", "property": "self-trapping of a carrier as a small polaron", "of": {"carrier": "electron"}, "method": {"name": "r²SCAN+rVV10 supercell at one k-point, searched from several distortions in PBEsol, with the carrier's self-interaction avoided by taking its energy from an orbital of the distorted, neutral cell and its forces from a run with a twentieth of it, and corrected for the cell's size", "program": "VASP 6.6.1, with our DFT code for the permittivities, and pydefect 0.10.1 for the correction", "known_error": "In 34 cases in oxides and halides, of which only three were free holes, it agreed with measurement on whether a carrier traps itself."}, "notes": ["A starting distortion around a single atom was calculated for Te, and for no other element.", "The values leave out spin–orbit coupling.", "The remaining notes are on the crystal's structure and ground state.", "A real form can lie above another if it is made at high pressure or temperature. DFT can also misrank two forms, as r²SCAN puts rutile above anatase, and hcp Co above bcc.", "The gap in r²SCAN+rVV10 is typically 20 to 30% too narrow, by our tests."], "structure": {"cell": {"a": 5.359, "b": 5.61, "c": 12.159}, "sites": [["Te", "8c", 0.0205, 0.123, 0.1177], ["O", "8c", 0.139, 0.1697, 0.9715], ["O", "8c", 0.2137, 0.0808, 0.6666]], "relaxed_in": "r²SCAN+rVV10", "starting_structure": "a measured one from the Crystallography Open Database"}, "values": {"trapping_energy_eV": 0.0}, "ground_state": {"method": "r²SCAN+rVV10", "program": "our DFT code", "energy_above_hull_meV_per_atom": 7, "magnetic_order": "none"}, "notes_on_the_results": {"notes": ["The supercell has 96 atoms, and its images lie 11.2 Å apart. In that cell, at one mean-value k-point, away from Γ, VASP relaxed two starting distortions with PBEsol, and then with r²SCAN+rVV10 the lowest that stayed localised and the likeliest that didn't. In r²SCAN+rVV10, at that k-point, the undistorted cell's lowest empty orbital is 74% on Te and 26% on O, counting only what lies within spheres about the atoms, which would miss much of it if it is s-like. The electron's level is the energy of the lowest empty orbital of the distorted, neutral cell.", "A localised electron is only metastable, and costs 0.09 eV more than a free one at the conduction-band bottom. So the trapping energy is given as 0, though that cost is within this method's error. Its level lies 1.74 eV below that edge, and the distortion costs 1.83 eV.", "49% of its orbital is on one Te, with 24% in all on two O nearby. The Te's 4 bonds to O, of 1.91 to 2.15 Å, change by between −0.06 and +0.51 Å. Two other bonds of 2.15 to 2.59 Å, each between one O and one Te, shorten by between 0.19 and 0.39 Å.", "These energies already include pydefect's correction for the cell's small size, mostly for the ions' polarisation beyond it. It lowers the electron's energy by 0.26 eV and deepens its level by 0.51 eV, but those parts depend on the supercell, and only the totals belong to the crystal. The correction uses a high-frequency permittivity of 4.2 to 5.6 by axis, and a static permittivity of 8 to 23 by axis.", "The remaining notes are on the crystal's structure and ground state.", "The crystal lies 7 meV per atom above another structure of this formula, a measured one (COD 1530871) in space group P4_32_12, whose strongest bonds, judged by their lengths, form a three-dimensional network."]}, "run_times": {"this_property": ["Our DFT code, r²SCAN single point, 2 runs (24 atoms): 9 s (24 k-points) and 24 s (100 k-points) on 4 vCPUs (AMD EPYC).", "Our DFT code, r²SCAN single point with band energies (24 atoms, 24 k-points, bands at 70 k-points): 13 s on 16 vCPUs (AMD EPYC).", "Our DFT code, r²SCAN single point with band energies (24 atoms, 24 k-points, bands at 12 k-points): 12 s on 4 vCPUs (AMD EPYC).", "Our DFT code, r²SCAN DFPT Γ-point phonons, permittivity and Born charges with their ground state (24 atoms, 48 k-points, further k-points of its own for the field's response): 84 s on 16 vCPUs (AMD EPYC).", "pydefect, finite-size charge corrections, 3 runs: 5 to 6 s each on 4 vCPUs (AMD EPYC), summing to 17 s."]}}